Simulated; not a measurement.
{"formula": "Zr2FeRu", "space_group": "P4/mmm", "property": "magnetic ground state among collinear orders", "method": {"name": "r²SCAN", "program": "dft", "known_error": "On metals of V to Ni other than oxides and halides in our tests, it told rightly whether a magnet has a net moment or is an antiferromagnet in 82 of 96, made strong magnets' net moments 14% too large on average, and gave moments to 13 of 22 that have no magnetic order. Its competing phases and elements may have used any of our builds. Put on one zero, their energies agreed within 0.13 meV per atom in nine of ten, but about one magnetic run in fifty ended in another state."}, "notes": ["The moments are spins alone, and a site's is that within a sphere whose radius is about 0.4 of its atom's shortest bond.", "r²SCAN puts the magnetic metals Cr, Fe and Co too low in energy beside many of their compounds, so one that has been made can seem unstable, most of all where that element is among its competing phases.", "Plain r²SCAN's moments in the antiferromagnetic metals that we tested were about right where the measured ones are large, but 1 to 2 μB too high where those are about 2 μB or less. Plain r²SCAN also gives moments, small or large, to many metals that have no magnetic order."], "caution": "Some of these results are doubtful; see the notes after them.", "values": {"magnetic_order": "antiferromagnetic", "kind_of_order_is_decided_in_this_method": true, "net_moment_μB_per_formula_unit": 0.0, "site_moments_μB": {"Fe": [1.66, -1.66]}, "list_of_orders": [{"order": "the ground state's order (spins opposed in none of the Fe–Fe pairs at 3.23 Å and all at 4.56 Å)", "energy_meV_per_magnetic_atom": -74}, {"order": "spins opposed in all of the Fe–Fe pairs at 3.23 Å and none at 4.56 Å", "energy_meV_per_magnetic_atom": -37}, {"order": "spins opposed in none of the Fe–Fe pairs at 3.23 Å and half at 4.56 Å (1.2 μB on Fe)", "energy_meV_per_magnetic_atom": -3.6}, {"order": "spins opposed in half of the Fe–Fe pairs at 3.23 Å and all at 4.56 Å", "energy_meV_per_magnetic_atom": -0.3}, {"order": "parallel spins (1.3 μB on Fe)", "energy_meV_per_magnetic_atom": 0}]}, "structure": {"cell": {"a": 4.57, "c": 3.227}, "sites": [["Zr", "2e", 0, 0.5, 0.5], ["Fe", "1a", 0, 0, 0], ["Ru", "1c", 0.5, 0.5, 0]], "relaxed_in": "r²SCAN", "starting_structure": "a calculated one from the Alexandria database"}, "ground_state": {"method": "r²SCAN", "program": "dft", "energy_above_hull_meV_per_atom": 64}, "notes_on_the_results": {"notes": ["By their coarse meshes of k-points, the list's energies can be several meV off.", "Spins are parallel out to 3.23 Å, and opposed in all of the Fe–Fe pairs at 4.57 Å and in all at 5.59 Å. The spins form alternating (110) layers, 3.2 Å apart.", "This is the lowest state found from 14 collinear starts. The list's distances and energies, per Fe, are from rougher runs with fewer k-points, on the structure relaxed from parallel spins. With the two compared states relaxed and with the full k-points, this state lies 73 meV per Fe below parallel spins. The list leaves out further states, from +5.2 up."]}}